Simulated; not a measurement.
{"formula": "Cs3NiCl7", "space_group": "P4/mbm", "property": "relaxed structure and formation energy", "method": {"name": "r²SCAN+U+rVV10 (U = 2.4 eV on Ni)", "program": "dft", "known_error": "On oxides and halides with a U in our tests, it missed measured formation enthalpies by 0.03 eV per atom and volumes by 2% on average. Its competing phases and elements may have used any of our builds. Put on one zero, their energies agreed within 0.13 meV per atom in nine of ten, but about one magnetic run in fifty ended in another state."}, "notes": ["A learned potential took the relaxation's first steps, and DFT finished it. No distortion of lower symmetry was looked for, except any that an order of spins or orbitals brings, so the crystal may be unstable against one.", "The hull is built from a list of measured and predicted phases of these elements, in the same method. Most of those were relaxed by a learned potential and then loosely by DFT, which in a few left the potential's cell as it was.", "The energies of the metals with a U, and of O₂, F₂ and Cl₂, each have a shift that is fitted to measured formation enthalpies.", "A label such as Cs1 counts that element's sites, in the structure's order.", "The formation energy is relative to bcc Cs, Ni's fitted energy and Cl₂'s fitted energy.", "Our list of phases has no other structure of this formula, so none was compared.", "In a compound of low-spin Fe, Co or Ni without moments, the gap in r²SCAN+U+rVV10 can be too wide as well as too narrow."], "caution": "Some of these results are doubtful; see the notes after them.", "structure": {"cell": {"a": 9.629, "c": 7.104}, "sites": [["Cs", "2a", 0, 0, 0], ["Cs", "4h", 0.1803, 0.6803, 0.5], ["Ni", "2d", 0, 0.5, 0], ["Cl", "2b", 0, 0, 0.5], ["Cl", "4g", 0.1638, 0.6638, 0], ["Cl", "8k", 0.3842, 0.8842, 0.2211]], "relaxed_in": "r²SCAN+U+rVV10 (U = 2.4 eV on Ni)", "before_relaxation": {"source": "a calculated one from the Alexandria database", "space_group": "P4/mbm", "cell": {"a": 9.938, "c": 7.282}, "sites": [["Cs", "2a", 0, 0, 0], ["Cs", "4h", 0.1804, 0.6804, 0.5], ["Ni", "2d", 0, 0.5, 0], ["Cl", "2b", 0, 0, 0.5], ["Cl", "4g", 0.1607, 0.6607, 0], ["Cl", "8k", 0.3871, 0.8871, 0.2186]]}}, "values": {"formation_energy_eV_per_atom": -1.504, "energy_above_hull_meV_per_atom": 97, "band_gap_eV": 0.86, "gap_is_direct": false, "least_direct_gap_eV": 0.9, "density_g_per_cm3": 3.56, "volume_Å3_per_atom": 29.94, "magnetic_order": "none", "dimensions_of_bonding": 3, "is_polar": false, "nearest_neighbours_Å": {"Ni–Cl": 2.23, "Cs–Cl": 3.41}, "neighbours": {"Cs1": "14 Cl (2 at 3.55, 4 at 3.60 and 8 at 4.17 Å)", "Cs2": "10 Cl (2 at 3.41, 6 at 3.53 and 2 at 3.56 Å)", "Ni": "6 Cl at 2.23 Å [NiCl₆ octahedron]", "Cl1": "6 Cs (4 at 3.53 and 2 at 3.55 Å)", "Cl2": "1 Ni at 2.23 Å and 4 Cs (2 at 3.56 and 2 at 3.60 Å)", "Cl3": "1 Ni at 2.23 Å and 5 Cs (1 at 3.41, 2 at 3.53 and 2 at 4.17 Å)"}, "lowest_mixture_of_other_formulas": [{"formula": "CsNiCl3", "space_group": "P6_3/mmc", "share_of_atoms": 0.455, "formation_energy_eV_per_atom": -1.611, "structure_is_from": "the Materials Project"}, {"formula": "CsCl3", "space_group": "Pnma", "share_of_atoms": 0.364, "formation_energy_eV_per_atom": -1.248, "structure_is_by_analogy": true}, {"formula": "CsCl", "space_group": "Pm-3m", "share_of_atoms": 0.182, "formation_energy_eV_per_atom": -2.285, "structure_is_from": "the Materials Project"}], "energy_above_that_mixture_meV_per_atom": 97}, "notes_on_the_results": {"notes": ["In a separate calculation of its elastic constants at 0 K, a strain lowered the structure's energy, so it came out mechanically unstable. These values are for it undistorted.", "The relaxed crystal is itself among the listed phases, one from Alexandria.", "No lower state came from starting with parallel spins.", "Occupations of the d shells' natural orbitals, out of 1 for each spin, with U = 2.4 eV on Ni: Ni, 1.00 × 3, 0.61, 0.59 in both spins.", "The band gap is indirect, from Γ to A. The least direct gap lies at A."]}, "run_times": {"relaxation_and_ground_state": ["The learned potential PET-OMat, first guess at the structure, which DFT may not use (22 atoms): 8 s on 4 vCPUs (Intel Xeon).", "r²SCAN+U+rVV10 single point, 3 runs (22 atoms): from 9 s (24 k-points, light settings) to 24 s (16 k-points, spin-polarised) on 4 vCPUs (AMD EPYC), summing to 51 s.", "r²SCAN+U+rVV10 single point, 8 runs (22 atoms): from 8 s (72 k-points) to 21 s (3×3×3 k-mesh, spin-polarised) on 16 vCPUs, summing to 1.7 min.", "r²SCAN+U+rVV10 relaxation (22 atoms, 36 k-points, 5 steps): 10 s on 16 vCPUs (AMD EPYC).", "r²SCAN+U+rVV10 search for the lowest filling of the orbitals (22 atoms, 4 k-points, spin-polarised, light settings): 2.7 min on 4 vCPUs (AMD EPYC).", "r²SCAN+U+rVV10 single point with band energies, 2 runs (22 atoms, 72 k-points): 22 s (bands at 39 k-points) and 26 s (bands at 27 k-points) on 16 vCPUs (Intel Xeon).", "Together these used 57 vCPU-minutes."]}}